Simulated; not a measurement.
{"formula": "La6TcO12", "space_group": "R-3", "property": "effective masses", "method": {"name": "r²SCAN without spin–orbit coupling or phonons, as the bare bands' conductivity masses, averaged over each edge's carriers at 300 K", "program": "The DFT code and BoltzTraP2 26.3.1"}, "notes": ["A carrier's mass is the harmonic mean over directions.", "The distance to the next band is the least at one k-point, among the states within 0.1 eV of the edge.", "A density-of-states mass is that of one band with both spins which would hold as many carriers.", "The moments are held in their order, which a real crystal may have lost at 300 K. Another order, even of nearly the same energy, can halve or double a heavy mass.", "Coordinates of k are in the reciprocal axes of the conventional cell.", "The remaining notes are on the crystal's structure and ground state.", "r²SCAN can choose the wrong magnetic order, or give one to a crystal that really has none."], "caution": "Some of these results are doubtful; see the notes after them.", "structure": {"cell": {"a": 10.288, "c": 9.93}, "sites": [["La", "18f", 0.0484, 0.2565, 0.6489], ["Tc", "3a", 0, 0, 0], ["O", "18f", 0.0379, 0.228, 0.4048], ["O", "18f", 0.0407, 0.1762, 0.8951]], "relaxed_in": "r²SCAN", "starting_structure": "a calculated one from the Open Quantum Materials Database"}, "values": {"electron_mass_mₑ": 14, "electron_masses_by_direction_mₑ": {"in the ab plane": 17, "along c": 9.6}, "electron_density_of_states_mass_mₑ": 9.5, "effective_density_of_conduction_states_at_300_K_per_cm3": 7.3e+20, "conduction_bottom_at": "zone-boundary point k = (0.5, 0, 0.5)", "distance_to_the_next_conduction_band_of_its_spin_eV": 0.0, "distance_to_the_conduction_bottom_of_the_other_spin_eV": 0.39, "hole_mass_mₑ": 9.3, "hole_masses_by_direction_mₑ": {"in the ab plane": 9.3, "along c": 9.2}, "hole_density_of_states_mass_mₑ": 4.7, "effective_density_of_valence_states_at_300_K_per_cm3": 2.6e+20, "valence_top_at": "Γ", "distance_to_the_next_valence_band_of_its_spin_eV": 1.24, "distance_to_the_valence_top_of_the_other_spin_eV": 1.32}, "ground_state": {"method": "r²SCAN", "program": "dft", "energy_above_hull_meV_per_atom": 6, "magnetic_order": "ferromagnetic", "kind_of_order_is_decided_in_this_method": false}, "notes_on_the_results": {"notes": ["The gap of these bands, 0.33 eV, is well under HSE06's, 1.61, but HSE06 can overstate the gaps of such compounds, so either may be the nearer.", "The real crystal may be a metal, without these band edges.", "The remaining notes are on the crystal's structure and ground state.", "The magnetic order is undecided, since the lowest states are too close to rank with confidence.", "The gap depends on the order: in r²SCAN and on the same k-points, another state, with opposed spins and no net moment, has a gap that is 0.06 eV wider.", "Without a U, the gap in r²SCAN of a compound with moments on an open d shell can be several times too narrow."], "on_the_method": {"known_error": "We have no test on magnets or on bands as narrow as its electrons' and holes', whose masses depend strongly on the functional, and whose real carriers often hop as small polarons."}}, "run_times": {"this_property": ["r²SCAN single point with band energies, 5 runs (19 atoms, 160 k-points, spin-polarised): from 10 s (bands at 11 k-points) to 69 s (bands at 320 k-points) on 16 vCPUs (AMD EPYC), summing to 2.8 min.", "BoltzTraP2, band interpolation and Boltzmann transport (19 atoms, 5 bands, 217 irreducible k-points): 5 s on 4 vCPUs (AMD EPYC).", "Together these used 45 vCPU-minutes."]}}